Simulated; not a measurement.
{"series": "Ions by the loss of F from BFBrₙ, in the gas", "what_changes": "the number of Br ligands, n", "about": "These values are gathered from the members' own records, and the series may have further members that aren't given here. A pair of members is compared in the methods that have both. The methods disagree on it if two put it in opposite orders, each by more than any stated margin, and it's otherwise too close to tell if one is within that margin. Signs are counted likewise. A percentage is null where the mean size is within the margin. Agreement between methods doesn't show that they're right.", "quantities": [{"quantity": "the threshold at 0 K of dissociative attachment, with the electron on what is lost, in eV", "methods_and_checks": ["A threshold is the least energy that an electron has to bring for the parts at rest, with no barrier or resonance calculated, and a negative one means that the step gives out energy. Single points in PySCF, in a triple-zeta basis with diffuse functions (quadruple zeta for CCSD(T)), on ωB97X-D3(BJ) structures, with a shared spin–orbit shift and, unless the value is vertical, zero-point energy. A member may never have been made. Each ion has the lowest form that any start reached. Other isomers weren't searched for, and may lie lower. Thresholds of attachment aren't checked against measurements."], "members": [{"member": "e⁻ + BF → B + F⁻", "ωB97M-V": 4.55, "PBE0-D3(BJ)": 4.45, "r²SCAN-D4": 4.44, "B2GP-PLYP-D3(BJ)": 4.36, "CCSD(T)": 4.41}, {"member": "e⁻ + BFBr → BBr + F⁻", "ωB97M-V": 2.08, "PBE0-D3(BJ)": 2.44, "r²SCAN-D4": 2.56, "B2GP-PLYP-D3(BJ)": 2.22, "CCSD(T)": 2.01}, {"member": "e⁻ + BFBr2 → BBr2 + F⁻", "ωB97M-V": 3.77, "PBE0-D3(BJ)": 3.62, "r²SCAN-D4": 3.56, "B2GP-PLYP-D3(BJ)": 3.6, "CCSD(T)": 3.66}], "agreement": {"margin": 0.05, "all methods": {"on_each_member's_sign": {"agree": 3, "disagree": 0}, "on_each_pair's_order": {"agree": 3, "disagree": 0}}, "PBE0-D3(BJ) against ωB97M-V": {"on_each_member's_sign": {"agree": 3, "disagree": 0}, "on_each_pair's_order": {"agree": 3, "disagree": 0}, "mean_difference": 0.0367, "mean_absolute_difference_as_percent_of_the_mean_size": 5.9, "mean_absolute_difference_in_changes_between_members_as_percent_of_their_mean_size": 20.6}, "r²SCAN-D4 against ωB97M-V": {"on_each_member's_sign": {"agree": 3, "disagree": 0}, "on_each_pair's_order": {"agree": 3, "disagree": 0}, "mean_difference": 0.0533, "mean_absolute_difference_as_percent_of_the_mean_size": 7.7, "mean_absolute_difference_in_changes_between_members_as_percent_of_their_mean_size": 27.9}, "B2GP-PLYP-D3(BJ) against ωB97M-V": {"on_each_member's_sign": {"agree": 3, "disagree": 0}, "on_each_pair's_order": {"agree": 3, "disagree": 0}, "mean_difference": -0.0733, "mean_absolute_difference_as_percent_of_the_mean_size": 4.8, "mean_absolute_difference_in_changes_between_members_as_percent_of_their_mean_size": 13.4}, "CCSD(T) against ωB97M-V": {"on_each_member's_sign": {"agree": 3, "disagree": 0}, "on_each_pair's_order": {"agree": 3, "disagree": 0}, "mean_difference": -0.107, "mean_absolute_difference_as_percent_of_the_mean_size": 3.1, "mean_absolute_difference_in_changes_between_members_as_percent_of_their_mean_size": 2.8}}}, {"quantity": "the threshold at 0 K of dissociative ionisation, in eV", "methods_and_checks": ["A threshold is the least energy that an electron has to bring for the parts at rest, with no barrier or resonance calculated, and a negative one means that the step gives out energy. Single points in PySCF, in a triple-zeta basis with diffuse functions (quadruple zeta for CCSD(T)), on ωB97X-D3(BJ) structures, with a shared spin–orbit shift and, unless the value is vertical, zero-point energy. A member may never have been made. Each ion has the lowest form that any start reached. Other isomers weren't searched for, and may lie lower. The check that follows covers only the members that are marked as within it. On 16 measured thresholds of dissociative ionisation (of halomethanes, three hydrides and three carbonyls), ωB97M-V is off by a mean of 0.25 eV (2.1%), which passes the limit of 3% that was set beforehand, as do its trends."], "members": [{"member": "e⁻ + BF → B⁺ + F + 2 e⁻", "ωB97M-V": 16.13, "PBE0-D3(BJ)": 16.32, "r²SCAN-D4": 16.49, "B2GP-PLYP-D3(BJ)": 16.18, "CCSD(T)": 15.99}, {"member": "e⁻ + BFBr → BBr⁺ + F + 2 e⁻", "ωB97M-V": 15.11, "PBE0-D3(BJ)": 15.12, "r²SCAN-D4": 15.16, "B2GP-PLYP-D3(BJ)": 15.05, "CCSD(T)": 15.07}, {"member": "e⁻ + BFBr2 → BBr2⁺ + F + 2 e⁻", "ωB97M-V": 14.12, "PBE0-D3(BJ)": 14.05, "r²SCAN-D4": 14.09, "B2GP-PLYP-D3(BJ)": 14.02, "CCSD(T)": 14.12}], "agreement": {"margin": 0.05, "all methods": {"on_each_member's_sign": {"agree": 3, "disagree": 0}, "on_each_pair's_order": {"agree": 3, "disagree": 0}}, "PBE0-D3(BJ) against ωB97M-V": {"on_each_member's_sign": {"agree": 3, "disagree": 0}, "on_each_pair's_order": {"agree": 3, "disagree": 0}, "mean_difference": 0.0433, "mean_absolute_difference_as_percent_of_the_mean_size": 0.6, "mean_absolute_difference_in_changes_between_members_as_percent_of_their_mean_size": 12.9}, "r²SCAN-D4 against ωB97M-V": {"on_each_member's_sign": {"agree": 3, "disagree": 0}, "on_each_pair's_order": {"agree": 3, "disagree": 0}, "mean_difference": 0.127, "mean_absolute_difference_as_percent_of_the_mean_size": 1.0, "mean_absolute_difference_in_changes_between_members_as_percent_of_their_mean_size": 19.4}, "B2GP-PLYP-D3(BJ) against ωB97M-V": {"on_each_member's_sign": {"agree": 3, "disagree": 0}, "on_each_pair's_order": {"agree": 3, "disagree": 0}, "mean_difference": -0.0367, "mean_absolute_difference_as_percent_of_the_mean_size": 0.5, "mean_absolute_difference_in_changes_between_members_as_percent_of_their_mean_size": 7.5}, "CCSD(T) against ωB97M-V": {"on_each_member's_sign": {"agree": 3, "disagree": 0}, "on_each_pair's_order": {"agree": 3, "disagree": 0}, "mean_difference": -0.06, "mean_absolute_difference_as_percent_of_the_mean_size": 0.4, "mean_absolute_difference_in_changes_between_members_as_percent_of_their_mean_size": 7.0}}}, {"quantity": "the threshold at 0 K of dissociative attachment, with the electron on what remains, in eV", "methods_and_checks": ["A threshold is the least energy that an electron has to bring for the parts at rest, with no barrier or resonance calculated, and a negative one means that the step gives out energy. Single points in PySCF, in a triple-zeta basis with diffuse functions (quadruple zeta for CCSD(T)), on ωB97X-D3(BJ) structures, with a shared spin–orbit shift and, unless the value is vertical, zero-point energy. A member may never have been made. Each ion has the lowest form that any start reached. Other isomers weren't searched for, and may lie lower. Thresholds of attachment aren't checked against measurements."], "members": [{"member": "e⁻ + BF → B⁻ + F", "ωB97M-V": 7.56, "PBE0-D3(BJ)": 7.21, "r²SCAN-D4": 7.15, "B2GP-PLYP-D3(BJ)": 7.49, "CCSD(T)": 7.5}, {"member": "e⁻ + BFBr → BBr⁻ + F", "ωB97M-V": 5.28, "PBE0-D3(BJ)": 5.3, "r²SCAN-D4": 5.41, "B2GP-PLYP-D3(BJ)": 5.36, "CCSD(T)": 5.19}, {"member": "e⁻ + BFBr2 → BBr2⁻ + F", "ωB97M-V": 5.42, "PBE0-D3(BJ)": 5.39, "r²SCAN-D4": 5.46, "B2GP-PLYP-D3(BJ)": 5.46, "CCSD(T)": 5.29}], "agreement": {"margin": 0.05, "all methods": {"on_each_member's_sign": {"agree": 3, "disagree": 0}, "on_each_pair's_order": {"agree": 2, "disagree": 0, "too_close_to_tell": 1}}, "PBE0-D3(BJ) against ωB97M-V": {"on_each_member's_sign": {"agree": 3, "disagree": 0}, "on_each_pair's_order": {"agree": 3, "disagree": 0}, "mean_difference": -0.12, "mean_absolute_difference_as_percent_of_the_mean_size": 2.2, "mean_absolute_difference_in_changes_between_members_as_percent_of_their_mean_size": 16.2}, "r²SCAN-D4 against ωB97M-V": {"on_each_member's_sign": {"agree": 3, "disagree": 0}, "on_each_pair's_order": {"agree": 2, "disagree": 0, "too_close_to_tell": 1}, "mean_difference": -0.08, "mean_absolute_difference_as_percent_of_the_mean_size": 3.2, "mean_absolute_difference_in_changes_between_members_as_percent_of_their_mean_size": 23.7}, "B2GP-PLYP-D3(BJ) against ωB97M-V": {"on_each_member's_sign": {"agree": 3, "disagree": 0}, "on_each_pair's_order": {"agree": 3, "disagree": 0}, "mean_difference": 0.0167, "mean_absolute_difference_as_percent_of_the_mean_size": 1.0, "mean_absolute_difference_in_changes_between_members_as_percent_of_their_mean_size": 6.6}, "CCSD(T) against ωB97M-V": {"on_each_member's_sign": {"agree": 3, "disagree": 0}, "on_each_pair's_order": {"agree": 3, "disagree": 0}, "mean_difference": -0.0933, "mean_absolute_difference_as_percent_of_the_mean_size": 1.5, "mean_absolute_difference_in_changes_between_members_as_percent_of_their_mean_size": 3.1}}}]}